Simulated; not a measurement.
{"formula": "Ta2FeIr9", "space_group": "P4/mmm", "property": "Bader charges", "method": {"name": "r²SCAN, with Bader's analysis of the density", "program": "our DFT code", "known_error": "In our tests on over 100 crystals, our DFT code's and VASP's mean charges of an element differed by 0.01 e in the median, and by about 0.3 e at most, in perchlorates, where our DFT code's match a calculation with all the electrons."}, "notes": ["Sites are numbered by element in the order of the structure's list, and are given only where an element's atoms differ by 0.05 e or more.", "A Bader charge is not an oxidation state: in a salt it's usually smaller, and in an alloy it also counts how the atoms share the space.", "Our own script averages the atoms' charges, and gives any maximum of the density on a bond between two like atoms of a non-metal or metalloid to those atoms.", "Electrons between the atoms, as in an electride, count as an atom's unless the density has a maximum there.", "The values leave out spin–orbit coupling.", "The remaining notes are on the crystal's structure and ground state.", "r²SCAN puts the magnetic metals Cr, Fe and Co too low in energy beside many of their compounds, so one that has been made can seem unstable, most of all where that element is among its competing phases.", "r²SCAN can give a metal moments that are too large, or that the real one lacks, and can choose the wrong order."], "caution": "The crystal's structure or ground state is in some doubt; see the notes after the results.", "values": {"mean_charges_e": {"Ta": 1.8, "Fe": 0.93, "Ir": -0.5}, "charges_of_unlike_sites_e": {"Ir1": -0.35, "Ir2": -0.57, "Ir3": -0.57, "Ir4": -0.47}, "mean_basin_volumes_Å3": {"Ta": 11.0, "Fe": 9.3, "Ir": 15.9}}, "structure": {"cell": {"a": 3.879, "c": 11.577}, "sites": [["Ta", "2g", 0, 0, 0.3285], ["Fe", "1a", 0, 0, 0], ["Ir", "1c", 0.5, 0.5, 0], ["Ir", "2e", 0, 0.5, 0.5], ["Ir", "2h", 0.5, 0.5, 0.3325], ["Ir", "4i", 0, 0.5, 0.1639]], "relaxed_in": "r²SCAN", "starting_structure": "a calculated one from the Alexandria database"}, "ground_state": {"method": "r²SCAN", "program": "our DFT code", "energy_above_hull_meV_per_atom": 14, "magnetic_order": "antiferromagnetic", "kind_of_order_is_decided_in_this_method": false}, "notes_on_the_results": {"notes": ["The remaining notes are on the crystal's structure and ground state.", "The magnetic order is undecided, since the lowest states are too close to rank with confidence."]}, "run_times": {"this_property": ["Our DFT code, r²SCAN single point with Bader charges (24 atoms, 324 k-points, spin-polarised): 52 s on 16 vCPUs (AMD EPYC)."]}}